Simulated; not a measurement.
{"formula": "BaSrYBiO6", "space_group": "F-43m", "property": "Bader charges", "method": {"name": "r²SCAN, with Bader's analysis of the density", "program": "our DFT code", "known_error": "In our tests on over 100 crystals, our DFT code's and VASP's mean charges of an element differed by 0.01 e in the median, and by about 0.3 e at most, in perchlorates, where our DFT code's match a calculation with all the electrons."}, "notes": ["A Bader charge is not an oxidation state: in a salt it's usually smaller, and in an alloy it also counts how the atoms share the space.", "Our own script averages the atoms' charges, and gives any maximum of the density on a bond between two like atoms of a non-metal or metalloid to those atoms.", "The values leave out spin–orbit coupling.", "The remaining notes are on the crystal's structure and ground state.", "The gap in r²SCAN is typically 20 to 30% too narrow, by our tests."], "values": {"mean_charges_e": {"Ba": 1.59, "Sr": 1.67, "Y": 2.21, "Bi": 2.65, "O": -1.35}, "mean_basin_volumes_Å3": {"Ba": 23.6, "Sr": 18.8, "Y": 11.6, "Bi": 11.7, "O": 15.1}}, "structure": {"cell": {"a": 8.548}, "sites": [["Ba", "4a", 0, 0, 0], ["Sr", "4b", 0.5, 0.5, 0.5], ["Y", "4c", 0.25, 0.25, 0.25], ["Bi", "4d", 0.75, 0.75, 0.75], ["O", "24g", 0.507, 0.25, 0.25]], "relaxed_in": "r²SCAN", "starting_structure": "a calculated one from the Materials Project"}, "ground_state": {"method": "r²SCAN", "program": "our DFT code", "energy_above_hull_meV_per_atom": 52, "magnetic_order": "none"}, "notes_on_the_results": {"notes": ["The remaining notes are on the crystal's structure and ground state.", "Another structure of this formula, one from the Materials Project in space group P222, lies 34 meV per atom below the crystal."]}, "run_times": {"this_property": ["Our DFT code, r²SCAN single point with Bader charges (10 atoms, 6×6×6 k-mesh): 10 s on 4 vCPUs (AMD EPYC)."]}}